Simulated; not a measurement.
{"formula": "Sc6FeSb2", "space_group": "P-62m", "property": "electron–phonon coupling and superconductivity", "method": {"name": "An attempt at harmonic phonons and their coupling to the electrons by linear response in r²SCAN, without spin–orbit coupling, and then at the isotropic Eliashberg equations, with an assumed μ* of 0.13, the conventional value (arXiv:cond-mat/9604124), which we take at the phonons' root mean square energy", "program": "dft", "known_error": "In our tests on 39 superconductors it gave 0.3 to 5.5 times the measured transition temperature, and typically 1.3 times, on 20 its λ was typically 1.5 times the value inferred from experiment, and a few metals that hardly superconduct, or don't, got transitions of up to 12 K."}, "notes": ["The remaining notes are on the crystal's structure and ground state.", "r²SCAN puts the magnetic metals Cr, Fe and Co too low in energy beside many of their compounds, so one that has been made can seem unstable, most of all where that element is among its competing phases.", "r²SCAN can give a metal moments that are too large, or that the real one lacks, and can choose the wrong order."], "caution": "Some of these results are doubtful; see the notes after them.", "structure": {"cell": {"a": 7.645, "c": 3.948}, "sites": [["Sc", "3f", 0.3914, 0, 0], ["Sc", "3g", 0.7636, 0, 0.5], ["Fe", "1a", 0, 0, 0], ["Sb", "2d", "1/3", "2/3", 0.5]], "relaxed_in": "r²SCAN", "starting_structure": "a measured one from the Crystallography Open Database"}, "values": {"electron_phonon_coupling_lambda": null, "superconducting_temperature_K": null}, "ground_state": {"method": "r²SCAN", "program": "dft", "energy_above_hull_meV_per_atom": 19, "magnetic_order": "ferromagnetic"}, "notes_on_the_results": {"notes": ["No value is given. The ground state has moments, which a run in PBEsol didn't keep, and this calculation is of the crystal without them.", "The run's numbers follow all the same. They may be far off.", "The DFT code relaxed the crystal again in r²SCAN, where its volume is 1.8% smaller. Linear response gave its harmonic phonons and their coupling to the electrons, on a mesh that stands for a supercell 12 Å wide. The electrons' smearing of 0.4 eV, with which the phonons were calculated, can hide a weak charge-density wave. For the sums over the Fermi surface, the phonons and their coupling were interpolated onto a much denser mesh.", "Coupling: λ = 1.66, with 1.05 states per eV per atom at r²SCAN's Fermi level. The density of states is averaged over much less than 0.1 eV, and a mean over that range differs from it. The phonons that couple have a logarithmic mean of 7.4 meV and a root mean square of 11.8 meV, so λ⟨ω²⟩ = 231 meV². That product goes inversely as the mass of the atoms that move, so it weighs light atoms most, and compares the strength of scattering only between crystals of like masses. The highest phonon is 34.2 meV.", "Phonons under 6.4 meV give half of λ. By wavevector, the 42% of the zone that couples most strongly gives half. The three lowest of the 27 branches give 69%. By the atoms that move, Sc gives 0.64, Fe gives 0.77 and Sb gives 0.24.", "Transition: the isotropic Eliashberg equations give 10.5 K with an assumed repulsion of μ* = 0.13 at the phonons' root mean square energy, 12.0 K with 0.10 and 9.2 K with 0.16. McMillan's formula gives 9.9 K, and Allen and Dynes's 11.3 K.", "The anisotropic equations, which let the gap vary over the Fermi surface as it can in a clean crystal, and follow the density of states away from the Fermi level, give 11.2 K. At a quarter of that temperature, the middle 90% of the states at the Fermi level have gaps of 1.75 to 2.57 meV, a spread of 38% of their mean.", "The coupling makes the electrons 1 + λ = 2.66 times as heavy, and with that their heat capacity over the temperature is γ = 59.02 mJ/(mol K²) per formula unit. The bands alone give a plasma energy of E = 2.1 eV and a Fermi speed of v = 0.19 × 10⁶ m/s, in the mean over directions. Without defects, the London penetration depth is then ħc√(1 + λ)/E = 154 nm. Mitrović's fit gives a superconducting gap of Δ = 2.03 meV for the isotropic transition, and so a coherence length of ħv/(πΔ(1 + λ)) = 7.25 nm.", "With an eighth of the points on the mesh for the Fermi surface, λ comes out within 1%, and the transition within 0.1 K. The full mesh's density of states is within 3% of the converged one. The phonons' own mesh wasn't refined. At q = (0, 0, 0.5) and q = (0.5, 0, 0.5) in the reciprocal axes of the cell that is given, where a distortion would double the primitive cell, the phonons are merely interpolated, so an instability there could be missed.", "Its λ is over 1.3, and one so large is often overstated. In our test, three compounds with one got about two to four times the λ that measurements give. Spin fluctuations are left out, and if they are strong here they would lower the transition, or remove it."]}, "run_times": {"this_property": ["r²SCAN single point, 2 runs (9 atoms): 10 s (54 k-points) and 25 s (637 k-points) on 4 vCPUs (AMD EPYC).", "r²SCAN relaxation (9 atoms, 250 k-points, 6 steps): 42 s on 4 vCPUs (AMD EPYC).", "r²SCAN DFPT electron–phonon coupling with its ground state, Boltzmann resistivity and Eliashberg equations (9 atoms, 324 k-points, 12-point q-mesh, 6,144-point fine k- and q-mesh): 12 min on 60 vCPUs (Intel Xeon).", "Together these used 12 vCPU-hours."]}}